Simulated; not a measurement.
{"formula": "Y2Pt3ZnAl4", "space_group": "P-4m2", "property": "Bader charges", "method": {"name": "r²SCAN, with Bader's analysis of the density", "program": "our DFT code", "known_error": "In our tests on over 100 crystals, our DFT code's and VASP's mean charges of an element differed by 0.01 e in the median, and by about 0.3 e at most, in perchlorates, where our DFT code's match a calculation with all the electrons."}, "notes": ["Sites are numbered by element in the order of the structure's list, and are given only where an element's atoms differ by 0.05 e or more.", "A Bader charge is not an oxidation state: in a salt it's usually smaller, and in an alloy it also counts how the atoms share the space.", "Our own script averages the atoms' charges, and gives any maximum of the density on a bond between two like atoms of a non-metal or metalloid to those atoms.", "Electrons between the atoms, as in an electride, count as an atom's unless the density has a maximum there.", "The values leave out spin–orbit coupling."], "structure": {"cell": {"a": 4.167, "c": 10.556}, "sites": [["Y", "2g", 0, 0.5, 0.2508], ["Pt", "1a", 0, 0, 0], ["Pt", "2g", 0, 0.5, 0.6343], ["Zn", "1b", 0.5, 0.5, 0], ["Al", "1c", 0.5, 0.5, 0.5], ["Al", "1d", 0, 0, 0.5], ["Al", "2g", 0, 0.5, 0.8661]], "relaxed_in": "r²SCAN", "starting_structure": "a calculated one from the Alexandria database"}, "values": {"mean_charges_e": {"Y": 1.79, "Pt": -3.24, "Zn": -0.69, "Al": 1.71}, "charges_of_unlike_sites_e": {"Pt1": -2.66, "Pt2": -3.53, "Al1": 1.89, "Al2": 1.87, "Al3": 1.53}, "mean_basin_volumes_Å3": {"Y": 15.7, "Pt": 33.8, "Zn": 18.9, "Al": 7.9}}, "ground_state": {"method": "r²SCAN", "program": "our DFT code", "energy_above_hull_meV_per_atom": 33, "magnetic_order": "none"}, "run_times": {"this_property": ["Our DFT code, r²SCAN single point with Bader charges (10 atoms, 486 k-points): 32 s on 4 vCPUs (AMD EPYC)."]}}